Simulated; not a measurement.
{"formula": "LiB3O5", "space_group": "Pna2_1", "property": "relaxed structure and ground state", "method": {"name": "AM05", "program": "VASP 6.6.1", "in_general": "The crystal is relaxed with density functional theory in VASP, a plane-wave PAW code, using AM05, a GGA functional, with spin. DFT starts from a learned potential's guess (PET-MAD or PET-OMat) where that lies near the starting structure, and from the starting structure too where the guess goes far. A few collinear magnetic orders are tried wherever a moment survives, and the relaxation keeps the starting symmetry unless such an order lowers it. All this is at 0 K, for perfectly ordered crystals, without zero-point energy, spin–orbit coupling, a Hubbard U or long-range dispersion forces. VASP gives the energies, forces and stresses, and our own optimiser moves the atoms and the cell, with the stress corrected for the finite cutoff."}, "values": {"volume_Å3_per_atom": 9.08, "density_g_per_cm3": 2.43, "band_gap_eV": 6.43, "least_direct_gap_eV": 6.47, "magnetic_order": "none"}, "structure": {"cell": {"a": 8.462, "b": 7.377, "c": 5.233}, "sites": [["Li", "4a", 0.0817, 0.0686, 0], ["B", "4a", 0.0088, 0.6642, 0.1299], ["B", "4a", 0.1587, 0.7465, 0.756], ["B", "4a", 0.1923, 0.4405, 0.9371], ["O", "4a", 0.0584, 0.7975, 0.956], ["O", "4a", 0.0824, 0.5021, 0.1334], ["O", "4a", 0.1143, 0.2931, 0.7889], ["O", "4a", 0.1648, 0.8717, 0.5628], ["O", "4a", 0.24, 0.5875, 0.7581]], "relaxed_in": "AM05", "starting_structure": "a measured one from the Crystallography Open Database", "before_relaxation": {"space_group": "Pna2_1", "cell": {"a": 8.444, "b": 7.378, "c": 5.142}, "sites": [["Li", "4a", 0.0872, 0.0667, 0], ["B", "4a", 0.0097, 0.6643, 0.1448], ["B", "4a", 0.1571, 0.7485, 0.7651], ["B", "4a", 0.1943, 0.4432, 0.9481], ["O", "4a", 0.0581, 0.7978, 0.9694], ["O", "4a", 0.0865, 0.5044, 0.152], ["O", "4a", 0.1161, 0.2954, 0.8008], ["O", "4a", 0.1613, 0.8748, 0.5707], ["O", "4a", 0.2388, 0.5903, 0.7646]]}}, "measured": ["Measured at 293 K: a = 8.444 Å, b = 7.378 Å and c = 5.142 Å (Acta Crystallographica B, 1997; COD 2101954). The relaxed volume is 2.0% larger. In the measured cell, the relaxed fractional coordinates put every atom within 0.08 Å of its measured place."], "notes_on_the_results": {"notes": ["Relaxed LiB₃O₅: space group Pna2_1, 36 atoms in the primitive cell, 9.08 Å³ per atom, 2.43 g/cm³", "Neighbours: Li has 4 O at 2.01 to 2.16 Å [LiO₄, with angles of 93 to 140°; 2 more O at 2.80 to 2.84 Å]. B1 and B2 have 3 O at 1.35 to 1.40 Å. B3 has 4 O (1 at 1.46, 1 at 1.47 and 2 at 1.49 Å). O1, O3, O4 and O5 have 2 B at 1.36 to 1.49 Å (119 to 127° apart) and 1 Li at 2.01 to 2.16 Å. O2 has 2 B at 1.35 and 1.46 Å (124° apart). The shortest Li–Li distance is 3.13 Å.", "Elemental O couldn't be calculated in AM05, so there is no formation energy.", "Magnetism: no moments survive from a start with parallel spins.", "Band gap (AM05): 6.43 eV, indirect, from Γ to a point near k = (0, 0, 0.45). The least direct gap is 6.47 eV, at Γ. Here k is in the reciprocal axes of the conventional cell."]}, "run_times": {"this_calculation": ["The learned potential PET-MAD, first guess at the structure, which DFT may not use (36 atoms): 16 s on 4 vCPUs (Intel Xeon).", "VASP, AM05 single point, 2 runs (36 atoms): 81 s (16 k-points, spin-polarised, light settings) and 1.7 min (60 k-points) on 32 vCPUs (AMD EPYC).", "The learned potential PET-OMat, finite-difference Hessian to precondition DFT's relaxation (36 atoms): 11 s on 4 vCPUs (Intel Xeon).", "VASP, AM05 relaxation (36 atoms, 16 k-points, 4 steps): 3.5 min on 32 vCPUs (AMD EPYC).", "VASP, AM05 single point with band energies (36 atoms, 45 k-points, bands at 107 k-points): 5.5 min on 32 vCPUs (AMD EPYC).", "Together these used 6.5 vCPU-hours."]}}